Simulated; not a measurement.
{"series": "Al(N(CH3)2)3Cl*, on the clean faces of conductors", "what_changes": "the face", "about": "These values are gathered from the members' own records, and the series may have further members that aren't given here. A pair of members is compared in the methods that have both. The methods disagree on it if two put it in opposite orders, each by more than any stated margin, and it's otherwise too close to tell if one is within that margin. Signs are counted likewise. A percentage is null where the mean size is within the margin. Agreement between methods doesn't show that they're right.", "quantities": [{"quantity": "the energy of Al(solid) + 6 CH4(g) + 3 NH3(g) + HCl(g) → Al(N(CH3)2)3Cl* + 8 H2(g), in eV", "methods_and_checks": ["Plane-wave PAW DFT. rev-vdW-DF2 made the structures and vibrations, from starts that learned potentials proposed, and r²SCAN+rVV10, optB88-vdW and RPBE are single points on those structures. optB88-vdW is close kin to rev-vdW-DF2, so their agreement shows little, and RPBE has no dispersion, so it binds large fragments too weakly. A star marks what is adsorbed. Each fragment is alone in its cell on a clean face, where a film that grows is crowded and rough. Energies are electronic, with no zero-point energy unless they say so. Against 9 binding energies of H, O and small molecules on Ru, Rh and Ir, derived from measurements, the mean absolute error was 0.33 eV (29% of the mean size) in rev-vdW-DF2, 0.49 (43%) in r²SCAN+rVV10, 0.33 (29%) in optB88-vdW and 0.29 (25%) in RPBE. In rev-vdW-DF2, all of them were too strong. RPBE's error is mostly that of NH₃ and two alkanes, which it binds too weakly or not at all. In rev-vdW-DF2, 7 differences between them of over 0.2 eV (0.61 on average) were 25% off, and 100% had the right sign. So rev-vdW-DF2 missed our pass mark (0.2 eV and 25%, with differences under 50% off and 85% right in sign). Trends between faces are barely tested. No measured case had a halogen, a precursor or a large ligand, or was on Mo or a compound. In all 26 whole reactions that were checked against tabulated enthalpies (of metal halides, carbonyls and RuO₄), all four methods put the way from the gaseous precursor to the film too far uphill, by a mean 1.6 to 1.9 eV a molecule (47% to 57% of the mean size). Their spread doesn't show this error, and how it's shared among the steps is unknown."], "members": [{"member": "Al₃Sc(111)", "rev-vdW-DF2": 1.19, "r²SCAN+rVV10": 1.77, "optB88-vdW": 0.61, "RPBE": 5.11}, {"member": "Al₃Ta(110)", "rev-vdW-DF2": 0.68, "r²SCAN+rVV10": 1.2, "optB88-vdW": 0.17, "RPBE": 4.48}, {"member": "CoAl(110)", "rev-vdW-DF2": 1.45, "r²SCAN+rVV10": 1.75, "optB88-vdW": 0.97, "RPBE": 5.68}, {"member": "D0₂₃-ZrAl₃(110)", "rev-vdW-DF2": 0.65, "r²SCAN+rVV10": 1.14, "optB88-vdW": 0.13, "RPBE": 4.39}, {"member": "IrAl(110)", "rev-vdW-DF2": 1.1, "r²SCAN+rVV10": 1.45, "optB88-vdW": 0.54, "RPBE": 5.3}, {"member": "Ni₂Al₃(10-11)", "rev-vdW-DF2": 0.1, "r²SCAN+rVV10": 0.49, "optB88-vdW": -0.41, "RPBE": 3.95}, {"member": "RhAl(110)", "rev-vdW-DF2": 1.22, "r²SCAN+rVV10": 1.52, "optB88-vdW": 0.68, "RPBE": 5.45}, {"member": "RuAl(100)", "rev-vdW-DF2": -0.06, "r²SCAN+rVV10": 0.44, "optB88-vdW": -0.59, "RPBE": 3.81}, {"member": "RuAl(110)", "rev-vdW-DF2": 0.92, "r²SCAN+rVV10": 1.2, "optB88-vdW": 0.48, "RPBE": 5.31}, {"member": "γ-TiAl(110)", "rev-vdW-DF2": 0.81, "r²SCAN+rVV10": 1.31, "optB88-vdW": 0.26, "RPBE": 4.43}, {"member": "η₂-CuAl(001)", "rev-vdW-DF2": -0.08, "r²SCAN+rVV10": 0.21, "optB88-vdW": -0.66, "RPBE": 3.84}, {"member": "θ-CuAl₂(001)", "rev-vdW-DF2": 0.32, "r²SCAN+rVV10": 0.76, "optB88-vdW": -0.22, "RPBE": 4.1}, {"member": "θ-CuAl₂(101)", "note": "It moves an atom of the slab by 0.77 Å, so it doesn't simply lie on the face as that was cut.", "rev-vdW-DF2": 1.05, "r²SCAN+rVV10": 1.41, "optB88-vdW": 0.52, "RPBE": 4.87}], "agreement": {"margin": 0.05, "all methods but RPBE": {"on_each_member's_sign": {"agree": 9, "disagree": 4}, "on_each_pair's_order": {"agree": 69, "disagree": 2, "too_close_to_tell": 7}}, "all methods": {"on_each_member's_sign": {"agree": 9, "disagree": 4}, "on_each_pair's_order": {"agree": 64, "disagree": 5, "too_close_to_tell": 9}}, "r²SCAN+rVV10 against rev-vdW-DF2": {"on_each_member's_sign": {"agree": 11, "disagree": 2}, "on_each_pair's_order": {"agree": 70, "disagree": 1, "too_close_to_tell": 7}, "mean_difference": 0.408, "mean_absolute_difference_as_percent_of_the_mean_size": 55.0, "mean_absolute_difference_in_changes_between_members_as_percent_of_their_mean_size": 20.2}, "optB88-vdW against rev-vdW-DF2": {"on_each_member's_sign": {"agree": 11, "disagree": 2}, "on_each_pair's_order": {"agree": 73, "disagree": 0, "too_close_to_tell": 5}, "mean_difference": -0.528, "mean_absolute_difference_as_percent_of_the_mean_size": 71.3, "mean_absolute_difference_in_changes_between_members_as_percent_of_their_mean_size": 7.3}, "RPBE against rev-vdW-DF2": {"on_each_member's_sign": {"agree": 11, "disagree": 2}, "on_each_pair's_order": {"agree": 68, "disagree": 3, "too_close_to_tell": 7}, "mean_difference": 3.95, "mean_absolute_difference_as_percent_of_the_mean_size": 533.4, "mean_absolute_difference_in_changes_between_members_as_percent_of_their_mean_size": 44.3}}}]}